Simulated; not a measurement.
{"formula": "ZrF4", "space_group": "P2_1/c", "property": "surface energy and band edges", "of": {"face": "(1 1 0)", "termination": "half a plane of F, with F at 0.17 Å, half a plane of F at 0.41 Å and F at 1.01 Å beneath it as cut"}, "method": {"name": "r²SCAN on a slab, with HSE06 for the band edges that are marked so", "program": "dft", "known_error": "In our tests on ten faces, ionisation energies were on average 0.4 eV off in HSE06 and 0.8 in r²SCAN, and up to 1.1 and 1.7 too low (MgO), and seven faces' affinities 0.3 and 0.4 eV off on average, and up to 0.9 and 1.2; the surface energy is untested."}, "notes": ["The band edges are the crystal's own, and leave out the face's states in the gap.", "The cut isn't flat, but goes round some atoms.", "The cut breaks 9.7 Zr–F (2.10 to 2.19 Å) bonds per nm², for the two new faces together.", "The slab is bare and stoichiometric. A learned potential (PET-OMat) chose its cut and starting positions, from which r²SCAN relaxed it, with its middle held. A reconstruction may have been missed.", "The remaining notes are on the crystal's structure and ground state.", "The measured crystal that matches it was made under high pressure, and may be only metastable at normal pressure.", "The gap of a halide in r²SCAN is typically 25 to 35% too narrow, by our tests."], "caution": "Some of these results are doubtful; see the notes after them.", "structure": {"cell": {"a": 5.589, "b": 5.602, "c": 7.98, "beta": 105.91}, "sites": [["Zr", "4e", 0.2117, 0.1666, 0.1698], ["F", "4e", 0.0053, 0.0399, 0.7086], ["F", "4e", 0.1414, 0.6578, 0.5213], ["F", "4e", 0.3131, 0.2405, 0.4522], ["F", "4e", 0.4827, 0.0423, 0.7348]], "relaxed_in": "r²SCAN", "starting_structure": "a measured one from the Crystallography Open Database", "slab": {"atoms": 100, "thickness_A": 19.4, "surface_cell": {"a": 7.91, "b": 7.98, "gamma": 78.8}}}, "values": {"surface_energy_J_per_m2": 0.45, "ionisation_energy_eV": 11.22, "electron_affinity_eV": 4.91, "ionisation_energy_hse06_eV": 12.44, "electron_affinity_hse06_eV": 4.59, "gap_at_face_eV": 5.73, "filled_surface_states_above_valence_top_eV": 0.57, "tensile_surface_stress_averaged_over_directions_N_per_m": 0.0, "outer_atoms_move_out_from_slab_middle_A": {"F": -0.05}}, "ground_state": {"method": "r²SCAN", "program": "dft", "energy_above_hull_meV_per_atom": 0, "magnetic_order": "none"}, "notes_on_the_results": {"notes": ["Relaxing moves F atoms by up to 1.4 Å, so the values are of a face that has rearranged, and may no longer end as it was cut.", "The gap is wider than any in our tests, so the band edges may be off by more than in those."]}, "run_times": {"this_property": ["The learned potential PET-OMat, first guess at the structure, which DFT may not use (20 atoms): 10 s on 4 vCPUs (AMD EPYC).", "The learned potential PET-OMat, screening and relaxations of candidate slabs, 3 runs (at most 128 atoms): from 2.1 min (1 face) to 7.6 min (13 faces) on 16 vCPUs, summing to 12 min.", "r²SCAN relaxation in a fixed cell, 6 runs (9 k-points, cell with vacuum): from 25 s (60 atoms, 7 steps) to 80 s (120 atoms, 4 steps) on 16 vCPUs (Intel Xeon), summing to 5.0 min.", "r²SCAN single point, 9 runs: from 8 s (40 atoms, 12 k-points, cell with vacuum) to 79 s (120 atoms, 9 k-points, cell with vacuum) on 16 vCPUs, summing to 4.0 min.", "r²SCAN single point, 3 runs: from 19 s (20 atoms, 60 k-points) to 35 s (40 atoms, 6 k-points, cell with vacuum) on 4 vCPUs (Intel Xeon), summing to 74 s.", "r²SCAN single point with band energies, 3 runs (cell with vacuum): from 41 s (60 atoms, 12 k-points, bands at 29 k-points) to 2.3 min (120 atoms, 9 k-points, bands at 20 k-points) on 16 vCPUs (Intel Xeon), summing to 4.4 min.", "r²SCAN single point with band energies, 2 runs (20 atoms, bands at 1 k-point): 8 s (24 k-points) and 12 s (30 k-points) on 4 vCPUs (Intel Xeon).", "HSE06 single point with band energies (20 atoms, 24 k-points, bands at 4 k-points): 21 s on 16 vCPUs (Intel Xeon).", "HSE06 single point, 3 runs (cell with vacuum): from 53 s (40 atoms, 6 k-points) to 2.9 min (80 atoms, 4 k-points) on 16 vCPUs, summing to 6.4 min.", "Together these used 8.7 vCPU-hours.", "These runs were for 3 cuts of its faces together."]}}